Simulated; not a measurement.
{"material": "amorphous SiO₂/largely crystalline HfO₂ with an oxide layer of 50% Be and 50% Sn", "family": "dipole layers between amorphous silica and largely crystalline hafnia", "design": {"dopant": "Sn", "codopant": "Be", "share": 50}, "added_cations_1e14_per_cm2": {"Be": 3.63, "Sn": 3.63}, "method": "Learned potentials made this structure. NEP89 quenched the two films, and PET-MAD relaxed them, and then, with every mass set to 25 u, melted the middle of the stack at 5000 K, held it at 3200 K for 4.5 ps, cooled it to 1400 K in 9 ps and then to 100 K, and relaxed it. r²SCAN at 500 eV (PAW, Γ point, dipole correction) then relaxed it for up to 12 steps, towards 0.12 eV/Å. Atoms tagged 0 stayed where the potentials put them, and those tagged 2 moved as one body. The undoped stacks' and crystalline oxides' values were calculated beforehand in the DFT code, with the same PAW files. A threshold shift is the vacuum step of a blank, which is the same stack with a layer of HfO₂, less this stack's.", "check_against_measurements": "This method missed its check: for six elements, differences between mean shifts were 0.32 V off, where 0.25 was allowed and predicting no change gives 0.44. That supports a large change's direction, and not its size. The other quantities are unchecked. No measured shift was compared for Be. No measured shift was compared for Sn.", "limits": "There is no silicon channel, gate metal or fixed charge, and the layer was put at the interface by hand. The potentials have no explicit long-range electrostatics. PET-MAD's energies favour large dipoles more than r²SCAN's do, so it probably exaggerates differences between layers. The slab's free faces can set its gap. The melt's height is fixed by an assumed volume for each oxide, which the added thickness mostly repeats.", "note": "This is one small glass. Its step scatters from glass to glass by 0.6 to 1.2 V, depending on the layer, so only the mean of many is a prediction. A state's shares are as the DFT code divides it among the atoms, and another division would give other shares.", "zero_of_the_shifts": "The blank only adds HfO₂ to HfO₂, which should shift nothing, yet its vacuum step lies 0.26 ± 0.05 V from that of the stack with no layer, for an unknown cause. So the zero of these shifts is unsure by about that much, and those from the blank were mostly more negative than the measured ones.", "threshold_shift_of_all_cells_V": {"mean": -0.002, "standard_error": 0.074, "cells": 120, "mean_from_the_stack_with_no_layer": 0.257}, "left_out_of_the_mean_because": "the gap was under 0.2 eV", "r2SCAN": {"vacuum_step_hafnia_less_silica_eV": 0.482, "slab_gap_eV": 0.024, "highest_filled_state_shares": {"O": 0.94, "Si": 0.0, "Hf": 0.06, "Be": 0.0, "Sn": 0.0}, "lowest_empty_state_shares": {"O": 0.55, "Si": 0.04, "Hf": 0.0, "Be": 0.0, "Sn": 0.4}, "threshold_shift_V": -2.405, "largest_force_left_eV_per_angstrom": 2.017, "dopants": {"Be": {"effective_coordination_number": 3.29, "oxygen_bond_angstrom": 1.599, "share_of_its_oxygens_on_Si": 0.25, "share_of_its_oxygens_on_Hf": 0.67}, "Sn": {"effective_coordination_number": 5.01, "oxygen_bond_angstrom": 2.053, "share_of_its_oxygens_on_Si": 0.33, "share_of_its_oxygens_on_Hf": 0.61}}, "Si_O_Si_bridges": 41, "oxygens_on_one_Si": 14, "O_O_bonds": 0}, "structure_from_the_learned_potentials": {"cell_angstrom": [10.5, 10.5, 28.0], "elements": "O O O O O Si O Si O O O O Si O Si O Si O Si O O O O Si O Si Si Si O Si O O O Si O Si Si O Si Si O O Si O O Si O Si O O O O O O O Si Si O O O O Si O O O O O O Si O O Si O O O O Hf O Hf Hf Hf Hf O O O O O O O Hf O O O O O O Hf O Hf Hf O O O O O O Hf O O O O Hf O Hf O O O Hf O Hf O O O O Hf O O O O O Hf Hf Hf O O Hf Hf O O Hf O Hf Hf Hf Be O Sn O Sn O O Be O Sn O O O O Be O O Be O Sn", "tags": "11101000101010011001111111101001000111111101001000110011101000000100001011211122222121222121112122121111212211212121222222112212221211111211211211111111111111111111", "positions_angstrom": [[3.64, 1.37, 13.076], [2.456, 7.699, 9.723], [6.686, 7.182, 12.18], [7.817, 4.798, 7.829], [10.347, 3.797, 11.927], [1.522, 1.25, 6.078], [5.402, 3.393, 7.572], [4.64, 0.647, 6.21], [8.407, 0.877, 12.092], [2.52, 8.545, 5.258], [4.17, 4.478, 9.61], [1.077, 5.396, 6.559], [4.797, 0.258, 9.368], [9.558, 6.74, 7.79], [8.636, 4.002, 6.673], [9.234, 1.083, 8.856], [2.268, 6.913, 11.127], [3.071, 0.876, 5.964], [10.462, 2.067, 8.432], [2.032, 7.828, 12.41], [0.502, 7.846, 14.684], [7.799, 6.862, 9.72], [4.641, 1.401, 10.555], [10.115, 5.212, 11.192], [2.066, 9.826, 13.895], [1.942, 8.172, 13.983], [8.636, 9.924, 12.696], [1.106, 8.886, 5.976], [9.107, 6.235, 11.925], [4.436, 5.568, 5.577], [0.708, 10.421, 5.516], [0.659, 2.515, 9.814], [4.964, 9.688, 5.576], [10.241, 6.297, 6.371], [1.336, 2.779, 5.473], [1.007, 4.434, 15.685], [3.701, 4.419, 11.15], [6.164, 1.712, 12.886], [4.799, 1.958, 12.089], [0.983, 2.759, 11.377], [3.523, 5.968, 11.534], [9.487, 4.885, 9.732], [2.011, 4.146, 6.105], [0.995, 5.968, 10.897], [1.316, 8.785, 7.602], [4.153, 4.334, 8.057], [6.238, 0.965, 15.446], [5.995, 3.208, 6.048], [0.04, 7.7, 5.593], [4.352, 5.691, 7.198], [2.371, 3.563, 11.338], [1.167, 1.487, 12.362], [7.597, 3.036, 5.942], [9.241, 5.176, 5.704], [3.288, 10.065, 9.297], [2.159, 0.952, 13.571], [8.002, 7.276, 11.306], [9.753, 3.099, 7.414], [8.6, 8.827, 11.397], [5.626, 4.54, 5.183], [3.855, 8.33, 7.497], [4.02, 8.399, 5.867], [4.667, 7.1, 5.131], [5.421, 1.825, 5.444], [1.115, 1.322, 7.623], [6.135, 9.954, 9.734], [2.792, 3.655, 7.458], [5.012, 0.698, 7.794], [2.661, 8.774, 8.52], [3.067, 4.83, 5.063], [4.778, 3.602, 12.014], [8.626, 5.834, 8.759], [6.923, 5.563, 16.965], [5.717, 3.299, 18.672], [2.303, 2.081, 22.935], [7.519, 0.09, 17.746], [4.313, 9.85, 18.833], [5.61, 3.336, 15.279], [7.553, 8.478, 22.508], [2.301, 5.892, 21.413], [0.552, 8.48, 22.511], [0.553, 3.228, 22.51], [7.553, 7.005, 21.12], [9.256, 5.697, 19.367], [0.552, 9.73, 20.926], [1.59, 9.35, 16.734], [0.553, 1.757, 21.121], [5.804, 7.334, 22.934], [0.553, 4.48, 20.928], [6.644, 7.286, 14.183], [9.3, 9.772, 22.882], [2.254, 5.575, 19.255], [0.441, 0.823, 17.425], [0.841, 7.784, 18.512], [9.302, 2.081, 22.934], [9.397, 3.071, 19.021], [4.053, 8.478, 22.512], [7.552, 1.756, 21.12], [2.286, 1.791, 17.445], [5.802, 5.892, 21.413], [5.835, 0.514, 19.41], [2.373, 2.954, 19.04], [5.765, 5.782, 19.274], [9.09, 0.845, 15.761], [2.302, 7.332, 22.937], [5.323, 5.93, 14.429], [5.802, 0.643, 21.41], [9.302, 7.332, 22.936], [1.114, 5.706, 16.732], [6.116, 8.639, 18.81], [4.05, 4.478, 20.929], [0.629, 9.678, 18.761], [7.552, 9.729, 20.925], [2.186, 7.416, 17.018], [4.051, 9.728, 20.927], [7.622, 2.897, 17.05], [2.3, 9.773, 22.885], [2.302, 0.643, 21.411], [0.553, 7.006, 21.122], [9.302, 0.644, 21.409], [5.802, 2.082, 22.935], [5.802, 4.524, 22.887], [3.726, 3.253, 16.924], [10.183, 4.394, 14.794], [7.552, 3.228, 22.511], [4.053, 1.756, 21.122], [2.332, 4.428, 14.721], [4.052, 7.005, 21.124], [7.55, 4.479, 20.928], [2.299, 4.523, 22.888], [7.662, 4.469, 18.608], [9.303, 5.893, 21.412], [5.681, 7.062, 17.641], [8.382, 6.506, 14.755], [3.835, 8.118, 17.947], [9.044, 1.502, 17.772], [3.868, 4.366, 18.792], [9.302, 4.522, 22.884], [9.206, 8.78, 16.079], [0.243, 10.182, 15.399], [5.803, 9.774, 22.884], [0.336, 4.608, 18.645], [8.302, 4.454, 15.478], [4.052, 3.228, 22.512], [7.744, 2.001, 12.847], [9.989, 9.922, 13.532], [7.529, 9.951, 15.818], [2.968, 7.541, 15.038], [5.656, 2.129, 17.024], [9.26, 4.739, 17.187], [4.028, 5.793, 17.104], [6.406, 2.253, 14.424], [7.485, 9.327, 13.781], [4.16, 4.681, 15.397], [1.65, 1.397, 15.052], [2.359, 0.185, 19.192], [0.954, 3.309, 16.891], [4.137, 0.761, 17.363], [9.548, 7.559, 15.17], [6.282, 8.288, 15.972], [9.432, 0.208, 19.335], [7.011, 9.906, 19.147], [7.849, 2.95, 14.084], [8.12, 9.875, 9.007]]}, "structure_after_r2SCAN": {"cell_angstrom": [10.5, 10.5, 28.0], "elements": "O O O O O Si O Si O O O O Si O Si O Si O Si O O O O Si O Si Si Si O Si O O O Si O Si Si O Si Si O O Si O O Si O Si O O O O O O O Si Si O O O O Si O O O O O O Si O O Si O O O O Hf O Hf Hf Hf Hf O O O O O O O Hf O O O O O O Hf O Hf Hf O O O O O O Hf O O O O Hf O Hf O O O Hf O Hf O O O O Hf O O O O O Hf Hf Hf O O Hf Hf O O Hf O Hf Hf Hf Be O Sn O Sn O O Be O Sn O O O O Be O O Be O Sn", "tags": "11101000101010011001111111101001000111111101001000110011101000000100001011211122222121222121112122121111212211212121222222112212221211111211211211111111111111111111", "positions_angstrom": [[3.673, 1.21, 12.956], [2.404, 7.711, 9.707], [6.461, 7.517, 11.936], [7.817, 4.798, 7.829], [10.279, 3.908, 11.948], [1.522, 1.25, 6.078], [5.402, 3.393, 7.572], [4.64, 0.647, 6.21], [8.258, 0.901, 11.647], [2.52, 8.545, 5.258], [4.266, 4.51, 9.606], [1.077, 5.396, 6.559], [4.67, 0.367, 9.351], [9.558, 6.74, 7.79], [8.636, 4.002, 6.673], [9.135, 0.987, 8.508], [2.202, 7.04, 11.166], [3.071, 0.876, 5.964], [10.462, 2.067, 8.432], [2.193, 8.052, 12.379], [0.247, 7.962, 14.282], [7.72, 6.914, 9.584], [4.511, 1.591, 10.419], [10.003, 5.343, 11.273], [1.89, 9.947, 13.885], [1.791, 8.279, 13.933], [8.572, 10.022, 12.582], [1.106, 8.886, 5.976], [8.807, 6.254, 11.873], [4.436, 5.568, 5.577], [0.708, 10.421, 5.516], [0.348, 2.314, 9.951], [4.964, 9.688, 5.576], [10.241, 6.297, 6.371], [1.336, 2.779, 5.473], [0.822, 4.646, 15.432], [3.574, 4.487, 11.068], [6.14, 1.835, 12.614], [4.686, 2.026, 11.998], [0.883, 2.868, 11.391], [3.405, 6.011, 11.479], [9.513, 4.956, 9.76], [2.011, 4.146, 6.105], [0.802, 6.257, 11.133], [1.316, 8.785, 7.602], [4.153, 4.334, 8.057], [6.109, 1.226, 15.201], [5.995, 3.208, 6.048], [0.04, 7.7, 5.593], [4.352, 5.691, 7.198], [2.181, 3.713, 10.942], [1.217, 1.67, 12.392], [7.597, 3.036, 5.942], [9.241, 5.176, 5.704], [3.226, 10.101, 9.282], [2.188, 1.027, 13.555], [7.832, 7.341, 11.163], [9.753, 3.099, 7.414], [8.574, 8.908, 11.217], [5.626, 4.54, 5.183], [3.855, 8.33, 7.497], [4.02, 8.399, 5.867], [4.667, 7.1, 5.131], [5.421, 1.825, 5.444], [1.115, 1.322, 7.623], [5.957, 9.996, 9.907], [2.792, 3.655, 7.458], [5.012, 0.698, 7.794], [2.661, 8.774, 8.52], [3.067, 4.83, 5.063], [4.478, 3.647, 12.091], [8.626, 5.834, 8.759], [6.777, 5.853, 16.671], [5.578, 3.632, 18.395], [2.196, 2.433, 22.665], [7.472, 0.36, 17.516], [4.214, 10.151, 18.592], [5.546, 3.629, 15.008], [7.446, 8.831, 22.238], [2.194, 6.244, 21.143], [0.446, 8.832, 22.241], [0.446, 3.58, 22.24], [7.446, 7.358, 20.85], [9.148, 5.982, 19.083], [0.445, 10.082, 20.656], [1.294, 9.365, 16.556], [0.446, 2.109, 20.851], [5.697, 7.686, 22.664], [0.446, 4.832, 20.658], [6.399, 7.522, 13.977], [9.194, 10.125, 22.612], [2.226, 6.035, 18.919], [0.334, 0.986, 17.107], [0.662, 8.042, 18.423], [9.195, 2.433, 22.664], [9.254, 3.344, 18.771], [3.946, 8.83, 22.242], [7.445, 2.108, 20.85], [2.15, 2.04, 17.166], [5.695, 6.244, 21.142], [5.73, 0.843, 19.117], [2.091, 3.392, 18.686], [5.716, 6.105, 19.017], [8.957, 1.038, 15.481], [2.195, 7.684, 22.667], [5.052, 6.195, 14.112], [5.695, 0.995, 21.14], [9.196, 7.684, 22.666], [1.0, 5.834, 16.566], [6.042, 8.96, 18.52], [3.944, 4.83, 20.659], [0.502, 9.98, 18.569], [7.445, 10.081, 20.655], [2.071, 7.492, 17.095], [3.944, 10.08, 20.657], [7.491, 3.158, 16.784], [2.193, 10.126, 22.615], [2.195, 0.995, 21.141], [0.446, 7.359, 20.852], [9.196, 0.996, 21.139], [5.695, 2.435, 22.665], [5.695, 4.876, 22.617], [3.6, 3.494, 16.658], [10.009, 4.776, 14.519], [7.445, 3.58, 22.241], [3.946, 2.108, 20.852], [2.165, 4.618, 14.479], [3.945, 7.357, 20.854], [7.443, 4.831, 20.658], [2.192, 4.875, 22.618], [7.523, 4.787, 18.383], [9.196, 6.245, 21.142], [5.564, 7.359, 17.433], [8.134, 6.738, 14.474], [3.748, 8.405, 17.725], [8.977, 1.804, 17.481], [3.721, 4.64, 18.558], [9.195, 4.874, 22.614], [9.013, 8.964, 15.753], [0.061, 10.287, 15.271], [5.696, 10.126, 22.614], [0.189, 4.791, 18.403], [8.13, 4.717, 15.284], [3.946, 3.58, 22.242], [7.649, 2.16, 12.615], [9.929, 10.271, 13.271], [7.358, 10.206, 15.631], [2.716, 7.61, 15.021], [5.519, 2.405, 16.788], [9.113, 4.992, 16.922], [3.943, 6.019, 16.897], [6.348, 2.495, 14.228], [7.351, 9.568, 13.527], [3.995, 4.918, 15.169], [1.817, 1.613, 14.985], [2.241, 0.537, 18.883], [0.662, 3.42, 16.529], [4.015, 1.029, 17.092], [9.349, 7.709, 14.886], [6.1, 8.572, 15.689], [9.345, 0.571, 19.065], [6.913, 10.222, 18.919], [7.794, 3.094, 13.775], [7.813, 10.604, 9.786]]}, "run_times": ["melt and quench of 2 cells with the learned potential PET-MAD, 64 runs (164 atoms): 2,167 to 7,486 s each on 4 vCPUs (AMD EPYC, Intel Xeon).", "r²SCAN relaxation, 128 runs (164 atoms): 135 to 988 s each on 16 vCPUs (AMD EPYC, Intel Xeon).", "HSE06 single point, 4 runs (164 atoms): 730 to 1,393 s each on 16 vCPUs (AMD EPYC, Intel Xeon)."]}